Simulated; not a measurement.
{"formula": "YNi4Pd8", "space_group": "I4/mmm", "property": "magnetic moments under pressure", "method": {"name": "r²SCAN, from cells of slightly less and more volume with the shape and atoms relaxed, at 0 K", "program": "dft", "known_error": "In our tests of r²SCAN on three strongly magnetic metals, the net moment's fall with pressure was within 12% of the measured one in two of them, but three times too small in YFe₂, and in 29 crystals whose d ln m/d ln V was 1 or more, another meta-GGA found no magnetic order in half, and typically differed by a factor of two in the rest."}, "notes": ["The remaining notes are on the crystal's structure and ground state.", "r²SCAN can give a metal moments that are too large, or that the real one lacks, and can choose the wrong order."], "caution": "Some of these results are doubtful; see the notes after them.", "structure": {"cell": {"a": 8.753, "c": 4.975}, "sites": [["Y", "2a", 0, 0, 0], ["Ni", "8f", 0.25, 0.25, 0.25], ["Pd", "8i", 0.3452, 0, 0], ["Pd", "8j", 0.2815, 0.5, 0]], "relaxed_in": "r²SCAN", "starting_structure": "a calculated one from the Alexandria database"}, "values": {"log_moment_slope_with_log_volume": 0.71, "hydrostatic_bulk_modulus_GPa": 166}, "ground_state": {"method": "r²SCAN", "program": "dft", "energy_above_hull_meV_per_atom": 29, "magnetic_order": "ferromagnetic"}, "notes_on_the_results": {"notes": ["With 2% less and more volume (steps of 0.02 in ln V), and the shape and atoms relaxed, in the same magnetic order, the pressure changes by +3.49 and −3.14 GPa, which is a bulk modulus of 166 GPa. Each 1% of volume changes a by 0.31% and c by 0.38%.", "The integral of the spin density's size, which is 0.46 μB per atom, changes by −1.46% when squeezed and by +1.39% when stretched, so d ln m/d ln V is 0.71. The net moment changes by −0.053 and +0.049 μB per formula unit.", "Its elastic constants didn't settle whether the structure is mechanically stable, and these results are for it with its symmetry kept."]}, "run_times": {"this_property": ["r²SCAN relaxation in a fixed cell, 5 runs (13 atoms, 500 k-points, spin-polarised): from 33 s (1 step) to 92 s (3 steps) on 16 vCPUs (Intel Xeon), summing to 4.8 min."]}}